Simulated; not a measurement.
{"title": "A matched pair for the selective deposition of HfO₂: HfI₄, with SiMe₂(NMe₂)₂ as the inhibitor, on W(110) and on Si₃N₄", "precursor": "HfI₄ [hafnium tetraiodide]", "inhibitor": "SiMe₂(NMe₂)₂ [bis(dimethylamino)dimethylsilane]", "co-reactant": "H₂O [water]", "series": ["Selective deposition: each precursor, after SiMe₂(NMe₂)₂ [bis(dimethylamino)dimethylsilane], on two surfaces. The first is bare W(110), and the second is amorphous Si₃N₄ with 4.3 NH₂ and 4.3 NH per nm²", "Selective deposition: HfI₄ [hafnium tetraiodide], after each inhibitor, on two surfaces. The first is bare W(110), and the second is amorphous Si₃N₄ with 4.3 NH₂ and 4.3 NH per nm²"], "method": "Plane-wave PAW DFT, on periodic slabs. Learned potentials quenched any glass and proposed the poses and paths, and r²SCAN+rVV10 refined the lowest, so it gives the structures, bond lengths and charges. The other functionals' energies are single points on those structures, with hybrids only where the slab has a gap. A lower pose or path may exist, and only a few sorts of first reaction were searched. On a layer those were up to three sorts at what is left of the surface, and one attack on the inhibitor.", "known_errors": "Such calculations failed our test of whether they predict a measured selectivity. A kinetic rule, which we fixed beforehand, turned their energies into a call of growth on one surface, on the other, or with no selectivity. It was right for 22 of 50 published cases (44%), where always saying “no selectivity” is right for 25. Of the 25 selective cases it got 6 and had 3 backwards, and it called 9 of the other 25 selective. Where all the functionals agreed it was right for 19 of 38. On 24 further cases it got 11, as does that same guess. This tests the slabs, the energies and that rule together, and says nothing of any one energy's accuracy. The simpler comparisons of rates that are given here weren't tested themselves, and neither they nor the methods' agreement should be read as a forecast of whether or where a film grows. Each surface is one small, ideal patch, which is taken to stay as it is. A rate is that of the most reactive site that was found, however scarce, so a face with few such sites can seem as reactive as one with many. Steps, grain boundaries, dirt, later reactions, the precursor's decomposition in the gas and the growth of nuclei are left out, so a ratio of first steps' rates isn't a film's selectivity. This method's transition states missed our check against measurements: r²SCAN+rVV10 put 18 of 19, mostly of small molecules on silicon and metals, lower against the gas than experiments do, and was off by 0.38 eV on average (76% of their mean size, or 3.7 decades in a rate at 250 °C), and rev-vdW-DF2 by 0.30 eV (59%). A second check judged r²SCAN+rVV10's mean errors by pass marks that we fixed beforehand. Its measurements are mostly of small molecules, and its desorptions mostly of weakly bound ones, near 200 K. The 55 free-energy barriers to desorption from metals were 22% off, mostly too high, which passes, but is no better than guessing one value for all (rev-vdW-DF2 was 30% off, mostly too low, and misses). Without Au and Ag r²SCAN+rVV10's error is 32%, which would miss. The 31 on bare oxides and graphite were 18% off, which passes (rev-vdW-DF2 was 29% off, and misses). The 20 prefactors of desorption were 1.5 decades off, mostly too high, which only just passes, but is no better than guessing one value for all. The 16 free-energy barriers to a first reaction on metals were 26% off, mostly too low, which misses (rev-vdW-DF2 was 26% off, mostly too low, and misses). The 14 free-energy barriers to a layer's decomposition on metals were 51% off, mostly too high, which misses, and is no better than guessing one value for all (rev-vdW-DF2 was 50% off, and misses). The worst was four times too high, in a perfect layer that left its fragments no free site, and 3 more layers gave no value. The 10 chances that a precursor reacts at a collision were 4.2 decades off, too high in 8, which misses, and is no better than guessing one value for all (rev-vdW-DF2 was 4.0 decades off, too high in 8, and misses). About half of those references are our estimates from the dose that saturates a face, whereas the calculation is for its best site. The 12 chances that H₂ or CH₄ reacts at a collision with a metal were 1.6 decades off, too high in 12, which passes (rev-vdW-DF2 was 1.0 decades off, too high in 10, and passes). The 43 full layers' densities were 27% off, which misses. On metals the outcome was right for 42 of 43 molecules that react on heating, and 18 of 27 that leave whole, which misses. Another 5 of its slowest cases hadn't ended. No rate was checked for a precursor of Mo, Ru or Hf, on a native oxide, or for any precursor on a layer. The Si₃N₄ slab isn't in its lowest form. The values here count from the slab as it was prepared, unless they say otherwise.", "definitions": "Energies are electronic ones, in eV, with no zero-point term. A binding energy, a top and a reaction energy count from the surface and the molecule apart, and are negative where they lie lower. A reaction's top is its highest saddle, or what stands in for one, and its products may lie higher still. Its barrier is that top above the whole molecule's bound state, as it's given. No barrier was searched between that state and the gas or a path's start, so the desorption barrier is taken as the binding's size. A reaction's values are those of the site where its path was followed, and its product may lie lower at another. A table of the fastest reaction's rates takes each method's own fastest at each temperature. But on a layer each reaction's way in from the gas was followed too, and gives the top where it's the harder step. A layer's loss counts from the intact layer, with any co-reactant apart. It's that of one of the better-held molecules, so a weaker one may go sooner, and the last ones later. A method that has no value for it is given r²SCAN+rVV10's in the fates. Those and the uptakes are a freshly dosed layer's, before any co-reactant. A star marks what is bound to the surface, and ·H a molecule or ligand that has taken up a hydrogen.", "rates": {"about": "Rates are by transition-state theory, from each named method's energies on r²SCAN+rVV10's structures, with a value for each temperature. The spread is the range of the methods' logarithms. rev-vdW-DF2 and optB88-vdW are close kin, so their agreement shows little. Gases are ideal, with their translation, rigid rotation, symmetry number and spin. Calculated vibrations are r²SCAN+rVV10's harmonic ones, of the whole molecule and of the surface's light atoms that it engages. A small imaginary one counts as real, and any under 50 cm⁻¹ is raised to that. Vibrations from the clean face are r²SCAN+rVV10's harmonic ones for the same sort of state without the inhibitor, so they leave out any entropy that crowding takes. Estimated vibrations come from a rule of ours, which turns a gas's rigid motions into soft vibrations and is fitted to calculated ones, so their prefactors are only typical ones. On 919 calculated states, most of them outside that fit, it misses the free energy's thermal part by 12% on average (about 13-fold in a rate at 280 °C), and by far more with bulky ligands, so it's shifted to match a like calculated state where there is one. Every site is taken to cover 0.2 nm², to match the calculated one, to ignore its neighbours and to trap each molecule that strikes it while it's empty. Desorption follows from that by detailed balance. “At once” marks a constant over kT/h, about 10¹³ s⁻¹, where this theory fails and no spread is given. A reaction's rate is how fast an unreacted site is converted for good, if that were its only reaction. A product can fall back until its by-product leaves, or until a further step uses it up, which is assumed to take a second. Only the time that a site spends unreacted is counted, unless a reaction's note says otherwise, so a rate can exceed that step's. A reaction with no barrier, whose product lies below the bound molecule, is taken straight from the gas, with no wait as that molecule, so its rate is an upper limit. A layer's group that leaves as a molecule counts as lost only once it's in the gas. An H atom that splits off an arriving molecule on a metal is assumed not to return. The rate includes the wait for a molecule, so it can't exceed the collisions, and methods that all reach that limit may still differ on the barrier. Tunnelling, other conformers and a weakly bound molecule's free gliding are left out, so the spread isn't the whole error. These are single steps on an ideal face, and not rates of growth.", "celsius": [150, 250, 350], "pressures_Pa": {"precursor": 10, "inhibitor": 100, "co-reactant": 100}}, "surfaces": {"W(110)": {"is": "bare W(110)", "work_function_eV": {"r²SCAN+rVV10": 4.99}}, "Si₃N₄": {"is": "amorphous Si₃N₄ with 4.3 NH₂ and 4.3 NH per nm²", "note": "This is one patch of 1.2 nm² of one glass, whose sites differ from each other and from other patches'. Its top has tetrahedra that share an edge, which may be unusually reactive.", "slab's_band_edges_from_the_vacuum_eV": {"r²SCAN+rVV10": {"highest_filled": -4.53, "lowest_empty": -0.76}, "HSE06-D3(BJ)": {"highest_filled": -5.15, "lowest_empty": -0.75}}}}, "precursor_on_the_clean_surfaces": {"W(110)": {"cell": "1.13 nm², 64 atoms before the gas, 3×3 k-points and 510 eV", "whole_molecule": {"held_by": "4 bonds between its Hf and the face's W and 8 bonds between its I and the face's W", "shortest_distances_Å": {"its Hf to the face's W": 2.75, "its I to the face's W": 2.88}, "its_most_stretched_bond": "Hf–I, by 20%", "bader_charge_of_the_bound_molecule_e": -0.61, "binding_energy_eV": {"r²SCAN+rVV10": -5.53, "rev-vdW-DF2": -4.93, "optB88-vdW": -4.64, "spread": "0.89 eV (16%)"}, "vibrations": "calculated", "desorption": {"log10_prefactor_per_second_at_250_C": 18.0, "log10_rate_constant_per_second": {"r²SCAN+rVV10": [-46.6, -34.3, -25.9], "rev-vdW-DF2": [-39.4, -28.4, -21.0], "optB88-vdW": [-36.0, -25.7, -18.7], "spread": [10.6, 8.6, 7.2]}}}, "fastest_reaction_by_r²SCAN+rVV10_at_250_C": {"equation": "HfI₄ → HfI₃* + I*", "doubts": ["Some of these results are doubtful; see the notes after them."], "sort": "scission of its Hf–I bond", "lengths_at_its_top_Å": {"Hf–I, parting": 4.06}, "bader_charge_of_the_gas's_atoms_at_its_end_e": -0.66, "barrier_eV": {"r²SCAN+rVV10": 0.34, "rev-vdW-DF2": 0.22, "optB88-vdW": 0.17, "spread": "0.17 eV (50%)"}, "top_eV": {"r²SCAN+rVV10": -5.19, "rev-vdW-DF2": -4.7, "optB88-vdW": -4.47, "spread": "0.72 eV (14%)"}, "reaction_energy_eV": {"r²SCAN+rVV10": -5.5, "rev-vdW-DF2": -4.94, "optB88-vdW": -4.68, "spread": "0.82 eV (15%)"}, "vibrations": "calculated", "log10_prefactor_per_second_at_250_C": 12.3, "notes_on_the_results": {"doubts": ["By r²SCAN+rVV10 at 250 °C its product mostly falls back, so its rate rests on the assumed further step, and would be higher if that is quicker, as when its parts move apart on the metal or one of them desorbs."]}}, "log10_rate_of_the_fastest_reaction_per_site_per_second": {"r²SCAN+rVV10": [-0.4, -0.3, -0.3], "rev-vdW-DF2": [0.2, 0.1, 0.1], "optB88-vdW": [0.4, 0.3, 0.3], "spread": [0.8, 0.6, 0.6]}}, "Si₃N₄": {"cell": "1.16 nm², 105 atoms before the gas, 1×1 k-points and 510 eV", "doubts": ["Some of these results are doubtful; see the notes after them."], "whole_molecule": {"held_by": "1 bond between its Hf and the face's N and 3 hydrogen bonds between its I and the face's H", "shortest_distances_Å": {"its Hf to the face's N": 1.97, "its I to the face's H": 2.56}, "its_most_stretched_bond": "Hf–I, by 9%", "bader_charge_of_the_bound_molecule_e": -0.25, "binding_energy_eV": {"r²SCAN+rVV10": -2.29, "rev-vdW-DF2": -2.05, "optB88-vdW": -2.28, "HSE06-D3(BJ)": -2.91, "ωB97M-V": -2.55, "spread": "0.86 eV (38%)"}, "vibrations": "calculated", "desorption": {"log10_prefactor_per_second_at_250_C": 18.4, "log10_rate_constant_per_second": {"rev-vdW-DF2": [-4.4, 0.0, 2.9], "optB88-vdW": [-7.1, -2.2, 1.1], "HSE06-D3(BJ)": [-14.6, -8.3, -4.0], "ωB97M-V": [-10.3, -4.8, -1.1]}}}, "fastest_reaction_by_r²SCAN+rVV10_at_250_C": {"equation": "N–H* + HfI₄ → N–HfI₃* + HI", "sort": "exchange of its I with the face's N–H", "lengths_at_its_top_Å": {"N–H, parting": 1.02, "Hf–I, parting": 3.71, "Hf–N, forming": 2.33}, "barrier_eV": {"r²SCAN+rVV10": 0.95, "rev-vdW-DF2": 0.94, "optB88-vdW": 0.95, "HSE06-D3(BJ)": 1.09, "ωB97M-V": 1.02, "spread": "0.15 eV (16%)"}, "top_eV": {"r²SCAN+rVV10": -1.35, "rev-vdW-DF2": -1.11, "optB88-vdW": -1.32, "HSE06-D3(BJ)": -1.82, "ωB97M-V": -1.53, "spread": "0.71 eV (53%)"}, "reaction_energy_with_the_by_product_in_the_gas_eV": {"r²SCAN+rVV10": -1.03, "rev-vdW-DF2": -0.84, "optB88-vdW": -0.98, "HSE06-D3(BJ)": -1.37, "ωB97M-V": -1.33, "spread": "0.53 eV (51%)"}, "desorption_barrier_of_the_by_product_eV": {"r²SCAN+rVV10": 1.01, "rev-vdW-DF2": 0.91, "optB88-vdW": 0.98, "HSE06-D3(BJ)": 1.17, "ωB97M-V": 0.97, "spread": "0.26 eV (26%)"}, "vibrations": "calculated", "log10_prefactor_per_second_at_250_C": 11.8, "notes_on_the_results": {"doubts": ["Bonds other than its own changed too, and the energies include that.", "At its path's end the HI has given its proton to another atom, so its desorption energy includes its forming again."]}}, "log10_rate_of_the_fastest_reaction_per_site_per_second": {"r²SCAN+rVV10": [0.8, 2.8, 3.8], "rev-vdW-DF2": [0.8, 2.8, 3.7], "optB88-vdW": [0.7, 2.8, 3.7], "HSE06-D3(BJ)": [-1.1, 1.4, 3.0], "ωB97M-V": [-0.1, 2.1, 3.5], "spread": [1.9, 1.4, 0.8]}, "other_reactions": [{"equation": "HfI₄ → HfI₃* + I*", "doubts": ["Some of these results are doubtful; see the notes after them."], "r²SCAN+rVV10": {"reaction_energy_eV": -2.17}, "notes_on_the_results": {"doubts": ["Its saddle is very loose, or another motion's."]}}], "notes_on_the_results": {"doubts": ["One of the face's protons moved to, or well towards, another atom under the bound molecule. The binding includes that, and no barrier to it was searched for."]}}}, "inhibitor_on_the_clean_surfaces": {"W(110)": {"cell": "1.13 nm², 64 atoms before the gas, 3×3 k-points and 510 eV", "whole_molecule": {"held_by": "2 bonds between its N and the face's W", "shortest_distances_Å": {"its N to the face's W": 2.38}, "its_most_stretched_bond": "Si–N, by 5%", "bader_charge_of_the_bound_molecule_e": -0.11, "binding_energy_eV": {"r²SCAN+rVV10": -1.95, "rev-vdW-DF2": -1.6, "optB88-vdW": -1.61, "spread": "0.35 eV (18%)"}, "vibrations": "calculated", "desorption": {"log10_prefactor_per_second_at_250_C": 20.9, "log10_rate_constant_per_second": {"r²SCAN+rVV10": [-1.4, 2.9, 5.7], "rev-vdW-DF2": [2.7, 6.2, 8.5], "optB88-vdW": [2.5, 6.1, 8.4], "spread": [4.1, 3.3, 2.8]}}}, "fastest_reaction_by_r²SCAN+rVV10_at_250_C": {"equation": "SiMe₂(NMe₂)₂ → C₆H₁₇N₂Si* + H*, by C–H scission", "sort": "scission of one of its C–H bonds", "lengths_at_its_top_Å": {"C–H, parting": 1.41}, "bader_charge_of_the_gas's_atoms_at_its_end_e": -0.96, "barrier_eV": {"r²SCAN+rVV10": 0.21, "rev-vdW-DF2": 0.23, "optB88-vdW": 0.34, "spread": "0.13 eV (62%)"}, "top_eV": {"r²SCAN+rVV10": -1.74, "rev-vdW-DF2": -1.37, "optB88-vdW": -1.27, "spread": "0.47 eV (27%)"}, "vibrations": "calculated and estimated", "log10_prefactor_per_second_at_250_C": 12.4}, "log10_rate_of_the_fastest_reaction_per_site_per_second": {"r²SCAN+rVV10": [5.3, 5.3, 5.2], "rev-vdW-DF2": [5.3, 5.3, 5.2], "optB88-vdW": [5.3, 5.3, 5.2], "spread": [0.0, 0.0, 0.0]}, "other_reactions": [{"equation": "SiMe₂(NMe₂)₂ → SiMe₂(NMe₂)* + NMe₂*", "doubts": ["Some of these results are doubtful; see the notes after them."], "notes_on_the_results": {"doubts": ["On its path the molecule comes near its periodic image, so the values include that contact.", "Its reaction energy is that of a lower form of the product, to which no way was calculated."]}}]}, "Si₃N₄": {"cell": "1.16 nm², 105 atoms before the gas, 1×1 k-points and 510 eV", "whole_molecule": {"held_by": "1 hydrogen bond between its N and the face's H", "shortest_distances_Å": {"its N to the face's H": 2.31}, "bader_charge_of_the_bound_molecule_e": 0.0, "binding_energy_eV": {"r²SCAN+rVV10": -0.75, "rev-vdW-DF2": -0.66, "optB88-vdW": -0.92, "HSE06-D3(BJ)": -0.81, "ωB97M-V": -0.87, "spread": "0.26 eV (35%)"}, "vibrations": "calculated", "desorption": {"log10_prefactor_per_second_at_250_C": 18.2, "log10_rate_constant_per_second": {"r²SCAN+rVV10": [10.6, 12.0, 13.0], "rev-vdW-DF2": [11.7, 12.9, "at once"], "optB88-vdW": [8.6, 10.4, 11.7], "HSE06-D3(BJ)": [9.9, 11.5, 12.5], "ωB97M-V": [9.2, 11.0, 12.1], "spread": [3.1, 2.5, null]}}}, "fastest_reaction_by_r²SCAN+rVV10_at_250_C": {"equation": "N–H* + SiMe₂(NMe₂)₂ → N–SiMe₂(NMe₂)* + HNMe₂", "sort": "exchange of its NMe₂ with the face's N–H", "lengths_at_its_top_Å": {"N–H, parting": 1.69, "H–N, forming": 1.07, "Si–N, forming": 2.45}, "barrier_eV": {"r²SCAN+rVV10": 1.43, "rev-vdW-DF2": 1.38, "optB88-vdW": 1.43, "HSE06-D3(BJ)": 1.43, "ωB97M-V": 1.49, "spread": "0.11 eV (8%)"}, "top_eV": {"r²SCAN+rVV10": 0.68, "rev-vdW-DF2": 0.72, "optB88-vdW": 0.5, "HSE06-D3(BJ)": 0.61, "ωB97M-V": 0.62, "spread": "0.22 eV (32%)"}, "reaction_energy_with_the_by_product_in_the_gas_eV": {"r²SCAN+rVV10": -0.47, "rev-vdW-DF2": -0.41, "optB88-vdW": -0.56, "HSE06-D3(BJ)": -0.62, "ωB97M-V": -0.55, "spread": "0.21 eV (45%)"}, "desorption_barrier_of_the_by_product_eV": {"r²SCAN+rVV10": 0.43, "rev-vdW-DF2": 0.41, "optB88-vdW": 0.52, "HSE06-D3(BJ)": 0.48, "ωB97M-V": 0.45, "spread": "0.11 eV (26%)"}, "vibrations": "calculated", "log10_prefactor_per_second_at_250_C": 11.3}, "log10_rate_of_the_fastest_reaction_per_site_per_second": {"r²SCAN+rVV10": [-10.9, -9.2, -8.0], "rev-vdW-DF2": [-11.4, -9.6, -8.3], "optB88-vdW": [-8.8, -7.5, -6.6], "HSE06-D3(BJ)": [-10.1, -8.6, -7.5], "ωB97M-V": [-10.3, -8.7, -7.6], "spread": [2.6, 2.1, 1.7]}}}, "inhibitor_layers": {"W(110)": {"form": "a layer of SiC₄H₁₂N and C₂H₆N from SiMe₂(NMe₂)₂, held by Si–W and N–W bonds (SiMe₂(NMe₂)₂ → SiC₄H₁₂N* + C₂H₆N*)", "molecules_in_the_cell": 2, "molecules_per_nm2": 1.3, "height_Å": 4.6, "bonds_to_the_face_of_its_largest_fragment": {"Si–W": {"for_each_molecule": 2.0, "mean_Å": 2.73}, "N–W": {"for_each_molecule": 1.0, "mean_Å": 2.28}}, "share_of_the_face_hidden_from_above": 0.83, "widest_opening_from_above_Å": 2.0, "widest_opening_with_one_missing_Å": 6.2, "energy_of_adding_the_first_eV": {"r²SCAN+rVV10": -3.34, "rev-vdW-DF2": -3.0, "optB88-vdW": -2.93, "spread": "0.41 eV (12%)"}, "loss_by_heat": {"equation": "C₄H₁₂NSi* → CH₃* + C₃H₉NSi*", "doubts": ["Only the scission of one of each molecule's Si–C bonds was searched. Its other bonds may part far sooner.", "Some of these results are doubtful; see the notes after them."], "top_eV": {"r²SCAN+rVV10": 0.74, "rev-vdW-DF2": 0.73, "optB88-vdW": 0.76, "spread": "0.03 eV (4%)"}, "reaction_energy_eV": {"r²SCAN+rVV10": 0.48, "rev-vdW-DF2": 0.46, "optB88-vdW": 0.49, "spread": "0.03 eV (6%)"}, "vibrations": "calculated and estimated", "log10_rate_of_crossing_its_top_per_molecule_per_second": {"r²SCAN+rVV10": [4.2, 5.9, 7.0], "rev-vdW-DF2": [4.4, 6.0, 7.1], "optB88-vdW": [4.0, 5.7, 6.9], "spread": [0.4, 0.3, 0.2]}, "notes_on_the_results": {"doubts": ["By r²SCAN+rVV10 at 250 °C its product mostly falls back, so its rate of crossing is an upper limit on its decomposing by this path.", "In C₄H₁₂NSi* → CH₃* + C₃H₉NSi* nothing was followed to the gas. Its products lie where the path ended, which may be far above their lowest places. So the molecule may decompose nearly as fast as it crosses that top."]}}, "loss_by_H₂O": {"equation": "C₄H₁₂NSi* + H₂O → C₄H₁₃NOSi + H*", "doubts": ["Some of these results are doubtful; see the notes after them."], "top_eV": {"r²SCAN+rVV10": -0.08, "rev-vdW-DF2": 0.04, "optB88-vdW": 0.07, "spread": "0.15 eV"}, "reaction_energy_with_the_by_product_in_the_gas_eV": {"r²SCAN+rVV10": 0.48, "rev-vdW-DF2": 0.45, "optB88-vdW": 0.45, "spread": "0.03 eV (6%)"}, "vibrations": "calculated", "log10_rate_per_molecule_per_second": {"r²SCAN+rVV10": [-5.7, -0.9, 2.3], "rev-vdW-DF2": [-2.1, 1.9, 2.4], "optB88-vdW": [-2.4, 1.7, 2.1], "spread": [3.6, 2.8, 0.3]}, "notes_on_the_results": {"doubts": ["Its path passes through a minimum at -1.71 eV in r²SCAN+rVV10, and its rate includes the wait there, with another state's vibrations standing in for that minimum's.", "The layer is crowded, in that its weakest molecule gains 0.4 eV less than a lone one in r²SCAN+rVV10. Any one molecule's loss can relieve that, so a fast loss may only thin the layer."]}}}, "Si₃N₄": {"no_layer": "No layer was built, since by r²SCAN+rVV10 the whole molecule leaves within a second even at 100 °C, and no reaction that was found would leave a lasting product within an hour at 1 kPa and up to 400 °C."}}, "precursor_on_a_full_layer": {"W(110)": {"note": "These take the layer as given, though r²SCAN+rVV10 doesn't show it to stay at 150 or 250 or 350 °C.", "cell": "1.48 nm², with 138 atoms in the slab and its layer, 2×2 k-points and a cutoff of 510 eV", "whole_molecule": {"held_by": "no bond or hydrogen bond, going by distances", "shortest_distances_Å": {"its I to an inhibitor's H": 3.1}, "height_of_its_Hf_above_the_undisturbed_layer's_highest_heavy_atom_Å": 3.2, "bader_charge_of_the_bound_molecule_e": -0.07, "binding_energy_eV": {"r²SCAN+rVV10": -0.58, "rev-vdW-DF2": -0.5, "optB88-vdW": -0.69, "spread": "0.19 eV (33%)"}, "vibrations": "estimated", "desorption": {"log10_rate_constant_per_second": {"r²SCAN+rVV10": [12.2, "at once", "at once"], "rev-vdW-DF2": ["at once", "at once", "at once"], "optB88-vdW": [10.9, 12.2, "at once"]}}}, "fastest_reaction_by_r²SCAN+rVV10_at_250_C": {"equation": "[C₂H₆N]* + HfI₄ → I* + [C₂H₆N]HfI₃, where the inhibitor's group is in square brackets", "doubts": ["Some of these results are doubtful; see the notes after them."], "sort": "an attack at the N that anchors the inhibitor, with a ligand going to the face's W", "lengths_at_its_top_Å": {"Hf–I, parting": 2.84, "Hf–N, forming": 3.13}, "barrier_eV": {"r²SCAN+rVV10": 0.7, "rev-vdW-DF2": 0.76, "optB88-vdW": 0.78, "spread": "0.08 eV (11%)"}, "top_eV": {"r²SCAN+rVV10": 0.11, "rev-vdW-DF2": 0.26, "optB88-vdW": 0.09, "spread": "0.17 eV (155%)"}, "reaction_energy_with_the_by_product_in_the_gas_eV": {"r²SCAN+rVV10": -1.1, "rev-vdW-DF2": -0.99, "optB88-vdW": -0.91, "spread": "0.19 eV (17%)"}, "vibrations": "estimated", "log10_prefactor_per_second_at_250_C": 12.1, "notes_on_the_results": {"doubts": ["Its saddle wasn't followed down to the reactants and the products.", "The surface without what leaves was built afresh from the undisturbed layer, which gave a lower form than the search's own. No path to that form was searched."]}}, "log10_rate_of_the_fastest_reaction_per_site_per_second": {"r²SCAN+rVV10": [-4.3, -3.9, -3.6], "rev-vdW-DF2": [-6.1, -5.3, -4.7], "optB88-vdW": [-4.1, -3.7, -3.4], "spread": [2.0, 1.6, 1.3]}, "notes_on_the_results": {"doubts": ["The whole precursor binds more strongly once it has entered between the inhibitors, which is listed as a reaction."]}}}, "precursor_on_a_layer_with_one_molecule_missing": {"W(110)": {"note": "These take the layer as given, though r²SCAN+rVV10 doesn't show it to stay at 150 or 250 or 350 °C.", "cell": "1.48 nm², with 111 atoms in the slab and its layer, 2×2 k-points and a cutoff of 510 eV", "not_searched": ["No further reaction was searched, since in the learned potential the precursor reacts freely with the face itself."], "whole_molecule": {"held_by": "bonding of its Hf to the face's W and bonding of its I to the face's W", "shortest_distances_Å": {"its Hf to the face's W": 2.79}, "height_of_its_Hf_above_the_undisturbed_layer's_highest_heavy_atom_Å": -1.3, "bader_charge_of_the_bound_molecule_e": -0.55, "binding_energy_eV": {"r²SCAN+rVV10": -4.54, "rev-vdW-DF2": -3.99, "optB88-vdW": -3.8, "spread": "0.74 eV (16%)"}, "vibrations": "estimated", "desorption": {"log10_prefactor_per_second_at_250_C": 18.8, "log10_rate_constant_per_second": {"r²SCAN+rVV10": [-34.6, -24.3, -17.4], "rev-vdW-DF2": [-27.9, -19.0, -12.9], "optB88-vdW": [-25.7, -17.2, -11.4], "spread": [8.9, 7.1, 6.0]}}}, "fastest_reaction_by_r²SCAN+rVV10_at_250_C": {"equation": "HfI₄ → its products* (Hf–I parted)", "doubts": ["Some of these results are doubtful; see the notes after them."], "sort": "the reaction of a pose as DFT relaxed it", "reaction_energy_eV": {"r²SCAN+rVV10": -4.8, "rev-vdW-DF2": -4.26, "optB88-vdW": -4.12, "spread": "0.68 eV (14%)"}, "vibrations": "estimated", "notes_on_the_results": {"doubts": ["No barrier was found on the path to its product, so its rate is an upper limit.", "That nothing hinders its way from the gas is the learned potential's finding alone."]}}, "log10_rate_of_the_fastest_reaction_per_site_per_second": {"r²SCAN+rVV10": [4.0, 3.9, 3.9], "rev-vdW-DF2": [4.0, 3.9, 3.9], "optB88-vdW": [4.0, 3.9, 3.9], "spread": [0.0, 0.0, 0.0]}, "other_reactions": [{"equation": "HfI₄ → HfI₃* + I*", "r²SCAN+rVV10": {"reaction_energy_eV": -4.83}, "notes_on_the_results": {"doubts": ["At 250 °C its product mostly falls back."]}}]}}, "comparison": {"about": "These are calculated steps on ideal slabs, and no forecast of whether or where a film grows, even where the methods agree. A rule that we built on such steps called 22 of 50 published cases of selective deposition rightly (44%), where always saying “no selectivity” gets 25. What follows comes from the same states as the rates above. The precursor's uptake is how often an empty site gains it for at least a second. Where the bound molecule stays that long, every collision is assumed to count, less any that a calculated saddle before that state turns back. Otherwise it's the collisions times the chance of its likeliest reaction that leaves its central atom there. It has a range where a product can fall back or carry that atom off, or where the whole molecule, if it ignored its neighbours, would fill most sites but leaves within a second, as the further step that uses that state up takes a second or no time. Where r²SCAN+rVV10 has a by-product leave within that second, its calculated exit is the further step, and gives no range. By our own criterion the inhibitor stays where a lone molecule takes the layer's form within 100 s at 100 Pa, and then can't return to the gas within a second. A form that loses an H to a metal, or an acidic one to a bare metallic nitride's N or a metal's adsorbed O (whose hop to the metal is assumed), stays instead unless it's over 0.2 eV uphill in free energy, with that H adsorbed or gone as H₂ at 0.1 Pa, and always where we lack the H's energy. The layer is then taken to be complete, unless heat removes one of its molecules, or takes one over the top of a scission on a metal (other than a β hydrogen's), within a second, which may only thin it, and the precursor then has no rate. Nor has it where a form that wouldn't last crosses such a top, or loses one of two fragments other than H, sooner than it returns to the gas. Otherwise, where no form stays the surface is taken to be clean, though a few molecules may still break there, and where only another form does, whose layer wasn't calculated, the precursor has no rate. A layer is full by our own cut-off on what a further molecule gains, and a missing molecule's site is as it was before the inhibitor came. Further bonds, cross-links and reactions of a molecule's leftover ligands are left out, and only a few sorts of loss were searched. A form that has given off a by-product is assumed not to return, though on a hydroxylated oxide it might, by taking a neighbouring OH's proton.", "the_inhibitor's_fate": {"W(110)": {"note": "These leave out a possible way of decomposing, which wasn't searched.", "r²SCAN+rVV10": ["thins or decomposes", "thins or decomposes", "thins or decomposes"], "rev-vdW-DF2": ["thins or decomposes", "thins or decomposes", "thins or decomposes"], "optB88-vdW": ["thins or decomposes", "thins or decomposes", "thins or decomposes"]}, "Si₃N₄": {"r²SCAN+rVV10": ["reacts too slowly to stay", "reacts too slowly to stay", "reacts too slowly to stay"], "rev-vdW-DF2": ["reacts too slowly to stay", "reacts too slowly to stay", "reacts too slowly to stay"], "optB88-vdW": ["reacts too slowly to stay", "reacts too slowly to stay", "reacts too slowly to stay"], "HSE06-D3(BJ)": ["reacts too slowly to stay", "reacts too slowly to stay", "reacts too slowly to stay"], "ωB97M-V": ["reacts too slowly to stay", "reacts too slowly to stay", "reacts too slowly to stay"]}}, "log10_of_the_precursor's_uptake_on_W(110)_over_that_on_Si₃N₄": {"without the inhibitor": {"r²SCAN+rVV10": [0.0, 0.0, 0.0], "rev-vdW-DF2": [0.0, 0.0, 0.0], "optB88-vdW": [0.0, 0.0, 0.0], "spread": [0.0, 0.0, 0.0]}}, "at_250_C": {"the inhibitor": "By r²SCAN+rVV10, on W(110) the inhibitor thins or decomposes, and on Si₃N₄ it reacts too slowly to stay. On W(110) heat breaks up a better-held molecule of the layer in very roughly 10^-6 s (C₄H₁₂NSi* → CH₃* + C₃H₉NSi*, +0.5 eV), though its fragments may rejoin. What that leaves can differ from the calculated gap. On W(110) H₂O removes a better-held molecule of the layer in about 10^1 s (C₄H₁₂NSi* + H₂O → C₄H₁₃NOSi + H*, +0.5 eV), which may only thin it, as it's crowded. What that leaves can differ from the calculated gap.", "without the inhibitor": "By r²SCAN+rVV10, on W(110) the precursor binds by 5.5 eV and stays, and is assumed to be taken up at every collision, which is an upper limit, as any barrier on its way in is left out. On Si₃N₄ the precursor binds by 2.3 eV and stays, and is assumed to be taken up at every collision, which is an upper limit, as any barrier on its way in is left out. Its calculated uptake is within tenfold on the two by all 3 methods. It's over 1 s⁻¹ on both by all 3 methods."}}, "run_times": {"about": "Measured hours of all the calculations that this pair draws on, most of which other records share. A card is a GPU.", "programs": ["dft", "dft", "PET-MAD-S 1.6.0", "simple-dftd3 1.7"], "r²SCAN+rVV10": {"core_hours": 993.81}, "rev-vdW-DF2": {"core_hours": 159.74}, "optB88-vdW": {"core_hours": 158.75}, "HSE06-D3(BJ)": {"core_hours": 0.08, "card_hours": 0.08}, "ωB97M-V": {"core_hours": 0.2, "card_hours": 0.14}, "searches, and other runs": {"core_hours": 363.88, "card_hours": 0.13}}}